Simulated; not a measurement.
{"formula": "ZnNi2O4", "space_group": "I4_1/amd", "property": "band gap and magnetic moments under pressure", "method": {"name": "r²SCAN+U (U = 2.4 eV on Ni), from cells of slightly less and more volume with the shape and atoms relaxed, at 0 K", "program": "dft", "known_error": "In our tests of r²SCAN on nine mostly stiff crystals without moments, the gap's dE/d ln V was on average 1.0 eV from the measured one and its dE/dP 7 meV per GPa, though a soft crystal's error per GPa can be many times that, and those tests say nothing of a magnet's slopes."}, "notes": ["The remaining notes are on the crystal's structure and ground state.", "In our tests on oxides, the gap in r²SCAN with a U missed measured ones by 0.5 eV on average, and was about as often too wide as too narrow.", "r²SCAN+U can choose the wrong magnetic order, or give one to a crystal that really has none."], "caution": "Some of these results are doubtful; see the notes after them.", "structure": {"origin_choice": 2, "cell": {"a": 5.602, "c": 8.8}, "sites": [["Zn", "4a", 0, 0.75, 0.125], ["Ni", "8d", 0, 0, 0.5], ["O", "16h", 0, 0.0241, 0.2618]], "relaxed_in": "r²SCAN+U (U = 2.4 eV on Ni)", "starting_structure": "a calculated one from the Open Quantum Materials Database"}, "values": {"gap_slope_with_pressure_meV_per_GPa": 0.7, "gap_slope_with_log_volume_eV": -0.13, "least_direct_gap_slope_with_log_volume_eV": -0.42, "log_moment_slope_with_log_volume": 1.07, "hydrostatic_bulk_modulus_GPa": 182}, "ground_state": {"method": "r²SCAN+U", "program": "dft", "energy_above_hull_meV_per_atom": 0, "band_gap_eV": 0.06, "magnetic_order": "ferromagnetic", "kind_of_order_is_decided_in_this_method": false}, "notes_on_the_results": {"notes": ["With 1% less and more volume (steps of 0.01 in ln V), and the shape and atoms relaxed, in the same magnetic order, the pressure changes by +1.87 and −1.78 GPa, which is a bulk modulus of 182 GPa. Each 1% of volume changes a by 0.32% and c by 0.37%.", "The r²SCAN+U gap changes by +1 meV when squeezed and by −2 meV when stretched, so dE/d ln V is −0.13 eV and dE/dP is 0.7 meV per GPa.", "The least direct gap changes by +4 meV when squeezed and by −4 meV when stretched, so its dE/d ln V is −0.42 eV and its dE/dP is 2.3 meV per GPa.", "The integral of the spin density's size, which is 0.36 μB per atom, changes by −1.04% when squeezed and by +1.09% when stretched, so d ln m/d ln V is 1.07. The net moment doesn't change.", "A slope of under 1 eV in the volume is within the method's error, so even its sign is unsure.", "The remaining notes are on the crystal's structure and ground state.", "The magnetic order is undecided, since the lowest states are too close to rank with confidence."]}, "run_times": {"this_property": ["r²SCAN+U relaxation in a fixed cell, 5 runs (14 atoms, 9×9×9 k-mesh, spin-polarised): from 16 s (1 step) to 31 s (4 steps) on 16 vCPUs (AMD EPYC), summing to 1.8 min.", "r²SCAN+U single point with band energies, 3 runs (14 atoms, 9×9×9 k-mesh, bands at 157 k-points, spin-polarised): 20 to 25 s each on 16 vCPUs (AMD EPYC), summing to 65 s.", "Together these used 47 vCPU-minutes."]}}